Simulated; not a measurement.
{"step": "O2* → 2 O*", "face": "HfN(100)", "about": "Part of a network of reactions for the thermal atomic layer deposition of HfN on itself. The slab was cut from the crystal at rev-vdW-DF2's lattice (a = 4.529 Å), and is 6.9 Å thick, with its lowest 50% of atoms held and Hf and N outermost. In rev-vdW-DF2 it had the lowest surface energy of 6 endings with the film's own formula, of 6 low-index faces that aren't polar, each in its smallest cell. In rev-vdW-DF2's tests of this slab with Cl, CO and an adatom, a finer k-mesh than the energies' moved an energy of adsorption by up to 0.02 eV (1.1%), a wider cell (where the site was the same) by 0.01 eV (0.6%), and more held layers by 0.07 eV (3.0%), where the percentages are of those energies' mean size. Its low work function can bring the program's warning of density in the vacuum, but 7.5 Å more vacuum moved the energies of NH₃, NH₂ and Br by at most 0.001 eV (0.1% of their binding). Vibrations are taken on a rigid slab, so by the reduced mass the stretch of a bond to one of its N, other than H's, can be a quarter or more too low.", "method": "Plane-wave PAW DFT in our DFT code. rev-vdW-DF2 made the structures and vibrations, from starts that learned potentials proposed, and r²SCAN+rVV10, optB88-vdW and RPBE are single points on those structures. optB88-vdW is close kin to rev-vdW-DF2, so their agreement shows little, and RPBE has no dispersion, so it binds large fragments too weakly. A star marks what is adsorbed. Each fragment is alone in its cell on a clean face, where a film that grows is crowded and rough. Energies are electronic, with no zero-point energy unless they say so. The slab is Hf40N40, with its lowest 40 atoms held, in a cell of 1.03 nm² by 22.5 Å, with a dipole correction. Its k-mesh is 2×2 shifted for structures and 3×3 for energies, which are extrapolated from a Gaussian smearing of 0.2 eV. Each energy had a search for lower electronic states. rev-vdW-DF2's also tested for a magnet, and the other methods have spin only where it found one. Wavenumbers are with the slab held still, so by the reduced mass the stretch of a bond to one of its atoms is too low, by up to about half where that atom is much the lighter. Reactants and products are each at their lowest found, and apart, from runs that aren't among those timed here. For a metal complex that any cycle doses, a whole silane, H2, O2, O3 and N2O, that is only among the forms in which it lands from the gas. Free molecules and solids were relaxed in rev-vdW-DF2 too, in cells and meshes of their own, and each method has one cutoff for them and the slab. Atoms count as bonded within 1.22 times the sum of their covalent radii plus 0.1 Å, and hollows of different stacking aren't told apart.", "search": "The learned potential PET-MAD began 18 scans and 40 guesses with the bonds half made, and refined the lowest, which it also tried at 24 other places. Another learned potential climbed from 32 copies of the lowest tops. DFT tried 2 of the lowest paths, and a lower one may exist. Moves between sites and conformers are taken to be faster than the step. One calculator jumped between all these structures, which is the likely cause of any warning on its trajectory's energy.", "known_errors": ["Against 15 barriers of small molecules on Ru, Rh, Ir and NiAl, derived from measurements (three are those of functionals that match molecular beams, one of them RPBE), the mean absolute error was 0.41 eV (46% of the mean size) in rev-vdW-DF2, 0.50 (55%) in r²SCAN+rVV10, 0.35 (39%) in optB88-vdW and 0.16 (18%) in RPBE. On average rev-vdW-DF2 put the 7 from the gas 0.56 eV (77%) too low, the 5 splittings on the surface 0.29 eV (31%) too low and the 3 recombinations 0.28 eV (22%) too high. In rev-vdW-DF2, 29 differences between them of over 0.2 eV (0.87 on average) were 58% off, and 86% had the right sign. So rev-vdW-DF2 missed our pass mark (0.2 eV and 25%, with differences under 50% off and 85% right in sign). RPBE met it. Trends between faces are barely tested. No measured case had a halogen, a precursor or a large ligand, or was on Mo or a silicide.", "A random 162 steps were searched again on PET-MAD alone, about three times as hard and from another seed. In rev-vdW-DF2 its top was over 0.1 eV lower (about 14% of a typical barrier) in 24, and that much higher in 11. Only 10 of the lower ones were converged saddles that lead to the products, and those were at most 0.5 eV lower.", "As a test of the program alone, VASP made r²SCAN+rVV10 single points on the same structures for 1099 steps of smaller fragments without spin. Its barriers differed from our DFT code's by a mean 0.004 eV (0.6% of their mean size), and by at most 0.03."], "outcome": "In DFT a rough band between a minimum of the reactants and one of the products showed no saddle above both, so the top is the highest minimum on it.", "top_above_the_reactants_eV": {"rev-vdW-DF2": 0.0, "r²SCAN+rVV10": 0.0, "optB88-vdW": 0.0, "RPBE": 0.0, "range": "0.00 eV, of values near zero (0.00 eV without RPBE)"}, "top_above_the_free_molecule_eV": {"rev-vdW-DF2": -4.17, "r²SCAN+rVV10": -4.48, "optB88-vdW": -4.39, "RPBE": -3.6, "range": "0.88 eV, 21% of their mean size (0.31 eV without RPBE)", "signs": "agree"}, "reaction_energy_eV": {"rev-vdW-DF2": -3.0, "r²SCAN+rVV10": -3.36, "optB88-vdW": -3.21, "RPBE": -3.43, "range": "0.43 eV, 13% of their mean size (0.36 eV without RPBE)", "signs": "agree"}, "rates": {"about": "By transition-state theory, at kT/h over the highest in free energy of the top and the two sides, with no tunnelling, diffusion or count of equivalent paths. Where two fragments meet, a constant is per site, and is to be multiplied by both coverages. The adsorbate's atoms vibrate harmonically on a rigid slab, with imaginary modes and those under 50 cm⁻¹ raised to that, which understates the entropy of what is loosely bound.", "°C": [200, 300, 400], "forward": {"rev-vdW-DF2_zero_point_change_to_the_top_eV": 0.0, "rev-vdW-DF2_prefactor_over_the_top_at_300_°C_per_s": "1.2e+13", "log10_rate_constant_per_s": {"rev-vdW-DF2": [13.0, 13.1, 13.1], "r²SCAN+rVV10": [13.0, 13.1, 13.1], "optB88-vdW": [13.0, 13.1, 13.1], "RPBE": [13.0, 13.1, 13.1], "range": [0.0, 0.0, 0.0], "range_without_RPBE": [0.0, 0.0, 0.0]}}, "backward": {"rev-vdW-DF2_zero_point_change_to_the_top_eV": 0.01, "rev-vdW-DF2_prefactor_over_the_top_at_300_°C_per_s": "2.7e+12", "log10_rate_constant_per_s": {"rev-vdW-DF2": [-19.7, -14.1, -10.1], "r²SCAN+rVV10": [-23.5, -17.2, -12.8], "optB88-vdW": [-22.0, -15.9, -11.7], "RPBE": [-24.3, -17.8, -13.3], "range": [4.6, 3.7, 3.2], "range_without_RPBE": [3.8, 3.1, 2.7]}}, "from_the_gas": {"about": "Of an ideal gas that is trapped at every collision, and then either leaves or takes this step, on 15 sites a nm².", "collisions_per_site_and_s_at_10_Pa": [14000.0, 13000.0, 12000.0], "log10_chance_per_collision": {"rev-vdW-DF2": [0.0, 0.0, 0.0], "r²SCAN+rVV10": [0.0, 0.0, 0.0], "optB88-vdW": [0.0, 0.0, 0.0], "RPBE": [0.0, 0.0, 0.0], "range": [0.0, 0.0, 0.0], "range_without_RPBE": [0.0, 0.0, 0.0]}}}, "in_rev-vdW-DF2": {"apart": {"O2*": "O to 1 Hf (×2)", "O*": "O to 1 Hf"}, "along_the_path": {"before": {"eV_against_the_top_on_the_structures_mesh": 0.0, "parting_O1–O2_Å": 1.46, "bonded": "O to 1 Hf (×2)"}, "top": {"eV_against_the_top_on_the_structures_mesh": 0.0, "parting_O1–O2_Å": 1.46, "bonded": "O to 1 Hf (×2)"}, "after": {"eV_against_the_top_on_the_structures_mesh": -2.62, "parting_O1–O2_Å": 3.77, "bonded": "O to 1 Hf (×2)"}}, "at_the_top": {"bonds_to_the_slab_Å": {"O1–Hf(s)": [2.04], "O2–Hf(s)": [2.04]}, "own_bonds_Å": {"O1–O2": 1.46}, "bader_charge_e": -1.25, "bader_charges_e": {"O1": -0.62, "O2": -0.62}, "work_function_eV": {"clean": 2.87, "with_it": 3.6}, "d_band_centre_of_the_bonded_atoms_when_clean_eV": 1.44, "largest_move_of_a_slab_atom_Å": 0.25, "wavenumbers_cm-1": "158 210 274 421 451 830", "structure_Å": "O1 0.00 0.00 1.97; O2 -0.46 1.38 1.97; Hf(s) 0.27 -0.80 0.11; Hf(s) -0.73 2.18 0.11"}}, "notes": ["Another path has a saddle in rev-vdW-DF2, at +0.46 eV from this top."], "run_times": ["a search for a fragment's poses with the learned potential PET-MAD (82 atoms): 185 s on 16 vCPUs (AMD EPYC).", "a search for a step's saddles with the learned potential PET-MAD (82 atoms): 457 s on 16 vCPUs (AMD EPYC).", "rev-vdW-DF2 search for a saddle and its ends in our DFT code, with the learned potential PET-MAD choosing the steps (82 atoms): 1,444 s on 16 vCPUs (AMD EPYC).", "rev-vdW-DF2 relaxation of a slab in our DFT code (80 atoms): 41 s on 16 vCPUs (AMD EPYC).", "rev-vdW-DF2 single point on a slab in our DFT code, with a search for lower electronic states, 3 runs (80 to 82 atoms): 29 to 457 s each on 16 vCPUs (AMD EPYC).", "r²SCAN+rVV10 single point on a slab in our DFT code, with a search for lower electronic states, 2 runs (80 to 82 atoms): 155 to 399 s each on 16 vCPUs (AMD EPYC, Intel Xeon).", "optB88-vdW single point on a slab in our DFT code, with a search for lower electronic states, 2 runs (80 to 82 atoms): 106 to 164 s each on 16 vCPUs (AMD EPYC, Intel Xeon).", "RPBE single point on a slab in our DFT code, with a search for lower electronic states, 2 runs (80 to 82 atoms): 51 to 270 s each on 16 vCPUs (AMD EPYC, Intel Xeon).", "searches for saddles and their ends with a learned potential, and not DFT (82 atoms): 20 s on one shared H100.", "rev-vdW-DF2 force constants of an adsorbate by finite differences in our DFT code (82 atoms): 353 s on 16 vCPUs (AMD EPYC)."]}